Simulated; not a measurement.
{"material": "amorphous SiO₂/largely crystalline HfO₂ with an oxide layer of 75% Ti and 25% Eu", "family": "dipole layers between amorphous silica and largely crystalline hafnia", "design": {"dopant": "Eu", "codopant": "Ti", "share": 75}, "added_cations_1e14_per_cm2": {"Eu": 1.81, "Ti": 5.44}, "method": "Learned potentials made this structure. NEP89 quenched the two films, and PET-MAD relaxed them, and then, with every mass set to 25 u, melted the middle of the stack at 5000 K, held it at 3200 K for 4.5 ps, cooled it to 1400 K in 9 ps and then to 100 K, and relaxed it. r²SCAN in VASP at 420 eV (PAW, Γ point, dipole correction) then relaxed it for up to 12 steps, towards 0.12 eV/Å. Atoms tagged 0 stayed where the potentials put them, and those tagged 2 moved as one body. A threshold shift is the vacuum step of a blank, which is the same stack with a layer of HfO₂, less this stack's. The learned potential is poor for open 4f shells, so it melted Y in place of Eu, and only the DFT relaxation tells the two apart. There Eu is trivalent, with its 4f electrons held in the core, so their levels are left out of the gap. Our DFT code has no PAW file of Eu, Gd or Yb with 4f in the core, so VASP calculated these cells. The undoped ones are our DFT code's.", "check_against_measurements": "This method missed its check: for six elements, differences between mean shifts were 0.32 V off, where 0.25 was allowed and predicting no change gives 0.44. That supports a large change's direction, and not its size. The other quantities are unchecked. No measured shift was compared for Eu. Measured with Ti alone, in other stacks: about +0.25 V for 1 nm of its oxide (Maeng et al., Applied Physics Letters 96, 082905, 2010).", "limits": "There is no silicon channel, gate metal or fixed charge, and the layer was put at the interface by hand. The potentials have no explicit long-range electrostatics. PET-MAD's energies favour large dipoles more than r²SCAN's do, so it probably exaggerates differences between layers. The slab's free faces can set its gap. The melt's height is fixed by an assumed volume for each oxide, which the added thickness mostly repeats.", "note": "This is one small glass. Its step scatters from glass to glass by 0.6 to 1.2 V, depending on the layer, so only the mean of many is a prediction. A state's shares are of its weight inside VASP's PAW spheres, and another division would give other shares.", "zero_of_the_shifts": "The blank only adds HfO₂ to HfO₂, which should shift nothing, yet its vacuum step lies 0.26 ± 0.05 V from that of the stack with no layer, for an unknown cause. So the zero of these shifts is unsure by about that much, and those from the blank were mostly more negative than the measured ones. This layer's mean shift is negative from the blank and positive from the stack with no layer, so the calculation doesn't show which way it moves a threshold.", "threshold_shift_of_all_cells_V": {"mean": -0.197, "standard_error": 0.057, "cells": 125, "mean_from_the_stack_with_no_layer": 0.061}, "r2SCAN": {"vacuum_step_hafnia_less_silica_eV": -1.767, "slab_gap_eV": 3.448, "highest_filled_state_shares": {"O": 0.97, "Si": 0.0, "Hf": 0.02, "Ti": 0.0, "Eu": 0.0}, "lowest_empty_state_shares": {"O": 0.09, "Si": 0.0, "Hf": 0.06, "Ti": 0.84, "Eu": 0.0}, "threshold_shift_V": 0.345, "largest_force_left_eV_per_angstrom": 0.257, "dopants": {"Eu": {"effective_coordination_number": 4.46, "oxygen_bond_angstrom": 2.247, "share_of_its_oxygens_on_Si": 0.12, "share_of_its_oxygens_on_Hf": 0.75}, "Ti": {"effective_coordination_number": 4.63, "oxygen_bond_angstrom": 1.896, "share_of_its_oxygens_on_Si": 0.26, "share_of_its_oxygens_on_Hf": 0.78}}, "Si_O_Si_bridges": 42, "oxygens_on_one_Si": 12, "O_O_bonds": 0}, "structure_from_the_learned_potentials": {"cell_angstrom": [10.5, 10.5, 29.0], "elements": "O O Si O O O O O O Si Si O Si Si Si O O O Si O O O Si O O O Si Si O O Si O O O Si O Si O O Si O O O O O Si O Si O Si Si O O Si Si Si O O O O O Si O O O O Si Si O O O O Hf Hf O Hf O O Hf O Hf O O Hf Hf O Hf O Hf O O O O O O Hf O O O O O Hf O Hf O O Hf Hf O O Hf O O O O O O O O O Hf O O O O Hf O O Hf Hf Hf O O Hf O Hf Hf O O O O O Hf O O Ti Ti O O Eu O Ti O O O O O O Eu O Ti O O Ti O Ti O", "tags": "10000100011111010100010000011110100100011101110110011100100100010010101011121212111122212122221111112211112121212221212212112212111122222222112211111111111111111111111", "positions_angstrom": [[5.079, 4.236, 10.185], [2.27, 1.735, 8.425], [4.449, 5.534, 6.227], [8.019, 7.15, 5.235], [8.524, 3.012, 6.459], [0.583, 4.586, 10.508], [5.318, 6.712, 5.486], [0.569, 9.319, 8.675], [6.514, 10.289, 7.725], [2.951, 0.771, 9.621], [8.266, 6.38, 11.852], [5.855, 8.649, 9.852], [0.568, 0.23, 11.738], [0.633, 7.594, 12.14], [6.81, 8.898, 8.542], [9.68, 0.564, 10.973], [5.598, 1.404, 5.862], [8.334, 9.027, 9.149], [6.651, 0.181, 6.127], [6.735, 7.722, 7.432], [9.37, 0.597, 7.878], [1.852, 0.562, 10.808], [8.494, 4.187, 7.572], [1.124, 5.967, 8.35], [9.398, 8.479, 6.926], [2.342, 7.92, 7.204], [1.857, 1.486, 6.837], [9.553, 4.19, 10.162], [4.36, 1.201, 10.343], [8.213, 2.746, 17.509], [8.485, 1.573, 11.466], [7.057, 4.287, 8.272], [4.357, 5.099, 12.548], [2.818, 5.676, 6.133], [5.484, 4.293, 8.617], [9.698, 6.852, 12.568], [4.62, 2.615, 6.36], [8.17, 0.663, 5.69], [8.886, 5.684, 7.156], [5.948, 8.602, 11.513], [2.039, 6.596, 18.153], [4.835, 7.857, 12.446], [1.88, 10.378, 6.605], [7.353, 7.732, 11.728], [9.079, 3.069, 11.196], [1.398, 5.862, 9.928], [4.791, 5.529, 7.822], [3.253, 7.022, 19.121], [5.822, 10.19, 12.0], [1.972, 9.331, 7.838], [1.638, 6.504, 6.884], [8.674, 5.568, 10.459], [0.513, 9.208, 12.262], [3.771, 4.509, 11.139], [9.27, 1.555, 6.555], [6.573, 7.714, 5.813], [7.359, 5.241, 12.652], [0.367, 1.914, 6.278], [4.869, 4.063, 5.627], [2.524, 2.253, 14.479], [4.868, 2.918, 7.961], [9.285, 6.987, 6.273], [3.149, 9.836, 8.83], [7.1, 1.429, 10.596], [9.59, 3.572, 8.6], [6.321, 9.27, 5.34], [5.663, 1.232, 11.376], [9.541, 9.507, 8.182], [0.852, 7.227, 10.575], [3.066, 2.214, 6.04], [2.942, 5.621, 10.307], [0.346, 6.641, 5.882], [4.967, 4.078, 19.515], [8.456, 4.318, 19.56], [8.737, 0.443, 18.512], [3.178, 0.67, 22.228], [6.6, 0.269, 19.993], [8.428, 9.762, 21.749], [4.852, 9.355, 19.713], [6.677, 7.356, 23.763], [8.357, 9.335, 19.644], [8.255, 8.05, 18.1], [6.8, 3.094, 19.751], [6.772, 5.09, 16.173], [10.178, 5.917, 22.239], [3.174, 4.543, 23.713], [8.431, 3.253, 23.336], [6.839, 3.502, 14.862], [4.929, 8.504, 23.333], [4.72, 10.301, 17.975], [1.429, 7.034, 21.947], [4.926, 1.788, 21.942], [4.928, 7.036, 21.945], [3.176, 9.794, 23.696], [0.877, 0.806, 19.291], [1.951, 8.117, 16.3], [0.576, 4.451, 17.225], [3.015, 8.292, 20.119], [10.494, 7.487, 16.121], [10.143, 5.63, 20.072], [10.176, 7.356, 23.762], [3.178, 5.917, 22.239], [2.012, 9.288, 17.942], [6.748, 1.495, 18.29], [4.676, 7.538, 18.471], [8.638, 5.807, 15.501], [6.677, 5.92, 22.236], [3.085, 1.432, 18.449], [10.182, 2.103, 23.756], [10.184, 3.216, 19.333], [8.428, 8.507, 23.334], [3.876, 8.218, 15.326], [8.433, 4.512, 21.756], [1.432, 1.787, 21.937], [1.423, 9.759, 21.749], [1.701, 1.574, 16.994], [6.68, 9.799, 23.705], [2.174, 6.242, 15.359], [4.933, 9.76, 21.75], [10.183, 4.546, 23.714], [1.21, 4.725, 19.138], [3.178, 2.1, 23.763], [6.59, 5.627, 20.122], [6.601, 8.233, 19.883], [4.924, 4.51, 21.757], [4.927, 3.253, 23.338], [0.631, 4.168, 13.963], [6.678, 4.546, 23.707], [0.333, 5.423, 15.526], [3.767, 6.808, 13.8], [10.146, 1.788, 17.89], [3.371, 5.663, 20.029], [8.426, 7.036, 21.945], [10.18, 0.668, 22.23], [6.678, 2.106, 23.759], [1.428, 8.503, 23.334], [6.678, 0.67, 22.231], [3.18, 7.354, 23.765], [10.177, 9.797, 23.704], [8.429, 1.787, 21.943], [2.77, 3.291, 19.236], [4.884, 2.391, 18.287], [1.431, 3.252, 23.335], [1.428, 4.508, 21.754], [3.29, 0.352, 20.126], [6.003, 4.227, 13.314], [1.266, 1.027, 15.222], [2.769, 3.342, 11.667], [10.022, 1.406, 15.816], [7.98, 1.598, 15.07], [10.284, 8.871, 19.876], [1.408, 9.576, 19.674], [1.946, 7.104, 12.941], [5.475, 5.044, 17.853], [1.591, 9.811, 15.235], [7.974, 5.479, 18.026], [6.568, 0.702, 16.423], [5.58, 2.509, 12.447], [5.689, 9.167, 16.183], [8.209, 1.363, 13.018], [8.559, 7.632, 16.261], [5.381, 5.543, 14.693], [0.713, 1.262, 13.042], [1.655, 2.944, 13.102], [6.55, 7.117, 16.612], [6.647, 6.784, 18.605], [7.869, 8.97, 15.395]]}, "structure_after_r2SCAN": {"cell_angstrom": [10.5, 10.5, 29.0], "elements": "O O Si O O O O O O Si Si O Si Si Si O O O Si O O O Si O O O Si Si O O Si O O O Si O Si O O Si O O O O O Si O Si O Si Si O O Si Si Si O O O O O Si O O O O Si Si O O O O Hf Hf O Hf O O Hf O Hf O O Hf Hf O Hf O Hf O O O O O O Hf O O O O O Hf O Hf O O Hf Hf O O Hf O O O O O O O O O Hf O O O O Hf O O Hf Hf Hf O O Hf O Hf Hf O O O O O Hf O O Ti Ti O O Eu O Ti O O O O O O Eu O Ti O O Ti O Ti O", "tags": "10000100011111010100010000011110100100011101110110011100100100010010101011121212111122212122221111112211112121212221212212112212111122222222112211111111111111111111111", "positions_angstrom": [[5.171, 4.263, 10.187], [2.27, 1.735, 8.425], [4.449, 5.534, 6.227], [8.019, 7.15, 5.235], [8.524, 3.012, 6.459], [0.616, 4.563, 10.514], [5.318, 6.712, 5.486], [0.569, 9.319, 8.675], [6.514, 10.289, 7.725], [2.997, 0.778, 9.59], [8.35, 6.408, 11.758], [5.837, 8.605, 9.801], [0.591, 0.208, 11.612], [0.692, 7.609, 12.106], [6.81, 8.898, 8.542], [9.8, 0.585, 10.708], [5.598, 1.404, 5.862], [8.332, 9.029, 9.152], [6.651, 0.181, 6.127], [6.735, 7.722, 7.432], [9.37, 0.597, 7.878], [1.951, 0.562, 10.819], [8.494, 4.187, 7.572], [1.124, 5.967, 8.35], [9.398, 8.479, 6.926], [2.342, 7.92, 7.204], [1.857, 1.486, 6.837], [9.582, 4.185, 10.142], [4.434, 1.168, 10.244], [8.732, 2.835, 17.329], [8.532, 1.486, 11.216], [7.057, 4.287, 8.272], [4.315, 4.934, 12.504], [2.818, 5.676, 6.133], [5.484, 4.293, 8.617], [9.763, 6.851, 12.507], [4.62, 2.615, 6.36], [8.17, 0.663, 5.69], [8.886, 5.684, 7.156], [6.013, 8.56, 11.435], [2.411, 6.474, 17.803], [4.94, 7.736, 12.319], [1.88, 10.378, 6.605], [7.454, 7.762, 11.632], [9.051, 3.041, 11.138], [1.428, 5.845, 9.914], [4.791, 5.529, 7.822], [3.658, 6.92, 18.721], [5.864, 10.142, 11.921], [1.972, 9.331, 7.838], [1.638, 6.504, 6.884], [8.758, 5.594, 10.373], [0.495, 9.214, 12.175], [3.8, 4.461, 11.036], [9.27, 1.555, 6.555], [6.573, 7.714, 5.813], [7.421, 5.259, 12.494], [0.367, 1.914, 6.278], [4.869, 4.063, 5.627], [2.826, 2.061, 14.019], [4.868, 2.918, 7.961], [9.285, 6.987, 6.273], [3.149, 9.836, 8.83], [7.136, 1.344, 10.377], [9.59, 3.572, 8.6], [6.321, 9.27, 5.34], [5.74, 1.165, 11.247], [9.541, 9.507, 8.182], [0.932, 7.225, 10.552], [3.066, 2.214, 6.04], [2.984, 5.615, 10.261], [0.346, 6.641, 5.882], [5.389, 3.968, 19.145], [8.893, 4.257, 19.129], [9.224, 0.494, 18.246], [3.611, 0.558, 21.796], [7.011, 0.177, 19.571], [8.861, 9.65, 21.317], [5.265, 9.258, 19.294], [7.11, 7.245, 23.33], [8.776, 9.296, 19.205], [8.572, 8.131, 17.613], [7.233, 3.05, 19.434], [7.104, 5.039, 15.835], [10.611, 5.806, 21.807], [3.607, 4.432, 23.281], [8.864, 3.141, 22.903], [7.123, 3.433, 14.587], [5.362, 8.393, 22.901], [5.015, 10.168, 17.551], [1.862, 6.922, 21.515], [5.36, 1.676, 21.51], [5.361, 6.924, 21.512], [3.609, 9.682, 23.264], [1.367, 0.731, 18.896], [2.247, 8.01, 15.963], [0.917, 4.197, 16.994], [3.438, 8.196, 19.717], [10.823, 7.326, 15.801], [10.559, 5.574, 19.67], [10.609, 7.244, 23.33], [3.611, 5.805, 21.807], [2.399, 9.158, 17.552], [7.295, 1.506, 18.008], [5.092, 7.424, 18.095], [8.998, 5.652, 15.163], [7.11, 5.808, 21.804], [3.575, 1.325, 18.062], [10.615, 1.991, 23.324], [10.654, 3.126, 19.173], [8.861, 8.396, 22.902], [4.129, 8.086, 15.085], [8.866, 4.4, 21.324], [1.865, 1.676, 21.505], [1.856, 9.647, 21.317], [2.192, 1.509, 16.628], [7.113, 9.688, 23.273], [2.492, 6.035, 15.146], [5.366, 9.648, 21.318], [10.616, 4.434, 23.281], [1.656, 4.598, 18.901], [3.611, 1.988, 23.33], [7.027, 5.556, 19.721], [7.032, 8.168, 19.504], [5.357, 4.398, 21.324], [5.36, 3.141, 22.905], [0.871, 4.065, 13.768], [7.112, 4.434, 23.275], [0.644, 5.267, 15.342], [3.877, 6.655, 13.644], [10.681, 1.829, 17.61], [3.788, 5.561, 19.636], [8.86, 6.924, 21.513], [10.613, 0.556, 21.797], [7.111, 1.994, 23.326], [1.861, 8.391, 22.902], [7.111, 0.559, 21.798], [3.614, 7.242, 23.333], [10.61, 9.686, 23.272], [8.862, 1.675, 21.51], [3.248, 3.185, 18.874], [5.37, 2.269, 17.965], [1.864, 3.14, 22.903], [1.861, 4.396, 21.322], [3.738, 0.243, 19.727], [6.124, 4.148, 13.132], [1.612, 0.911, 14.93], [2.834, 3.209, 11.333], [10.422, 1.359, 15.607], [8.401, 1.561, 14.74], [10.676, 8.8, 19.438], [1.828, 9.476, 19.272], [2.006, 7.16, 12.932], [5.905, 4.939, 17.499], [1.846, 9.673, 14.899], [8.411, 5.516, 17.646], [7.05, 0.669, 16.186], [5.693, 2.438, 12.303], [6.055, 9.134, 15.729], [8.238, 1.067, 12.718], [8.907, 7.544, 15.827], [5.569, 5.423, 14.504], [0.671, 1.248, 12.918], [1.78, 2.823, 12.804], [6.921, 7.054, 16.188], [7.058, 6.74, 18.225], [8.266, 8.89, 14.918]]}, "run_times": ["melt and quench of 2 cells with the learned potential PET-MAD, 64 runs (167 atoms): 2,162 to 5,588 s each on 4 vCPUs (AMD EPYC, Intel Xeon).", "r²SCAN relaxation in VASP, 128 runs (167 atoms): 905 to 18,581 s each on 16 vCPUs (AMD EPYC, Intel Xeon).", "HSE06 single point in VASP, 4 runs (167 atoms): 1,545 to 2,309 s each on 16 vCPUs (AMD EPYC)."]}